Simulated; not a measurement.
{"formula": "Sc11Mg9Ni4", "space_group": "Cmmm", "property": "magnetic ground state among collinear orders", "method": {"name": "r²SCAN", "program": "dft", "known_error": "On metals with no moment on V to Ni or in an f shell in our tests, it told rightly whether a magnet has a net moment or is an antiferromagnet in 4 of 7, gave moments to 7 of 18 that have no magnetic order, and made weak magnets' moments several times too large. Its competing phases and elements may have used any of our builds. Put on one zero, their energies agreed within 0.13 meV per atom in nine of ten, but about one magnetic run in fifty ended in another state."}, "notes": ["The moments are spins alone, and a site's is that within a sphere whose radius is about 0.4 of its atom's shortest bond.", "A label such as Sc1 counts that element's sites, in the structure's order."], "caution": "Some of these results are doubtful; see the notes after them.", "structure": {"cell": {"a": 14.102, "b": 21.1, "c": 3.333}, "sites": [["Sc", "2a", 0, 0, 0], ["Sc", "4g", 0.3139, 0, 0], ["Sc", "4i", 0, 0.151, 0], ["Sc", "4i", 0, 0.3713, 0], ["Sc", "8p", 0.2446, 0.3345, 0], ["Mg", "2c", 0.5, 0, 0.5], ["Mg", "8q", 0.1069, 0.2563, 0.5], ["Mg", "8q", 0.1503, 0.071, 0.5], ["Ni", "8q", 0.1461, 0.4001, 0.5]], "relaxed_in": "r²SCAN", "starting_structure": "a calculated one from the Alexandria database"}, "values": {"magnetic_order": "antiferromagnetic", "kind_of_order_is_decided_in_this_method": false, "net_moment_μB_per_formula_unit": 0.0, "site_moments_μB": {"Sc1": [0.32, -0.32], "Sc3": [0.26, -0.26]}, "list_of_orders": [{"order": "the ground state's order (spins opposed in all of the Sc3–Sc3 pairs at 8.20 Å)", "energy_meV_per_magnetic_atom": -1.4}, {"order": "spins opposed in half of the Sc3–Sc3 pairs at 8.20 Å", "energy_meV_per_magnetic_atom": -0.5}, {"order": "parallel spins", "energy_meV_per_magnetic_atom": 0}, {"order": "no moments", "energy_meV_per_magnetic_atom": 2.3}]}, "ground_state": {"method": "r²SCAN", "program": "dft", "energy_above_hull_meV_per_atom": 11}, "notes_on_the_results": {"notes": ["By their coarse meshes of k-points, the list's energies can be several meV off.", "The magnetic order is undecided, since the lowest states are too close to rank with confidence. One of them has a net moment of 1.6 μB per formula unit, and the values are for another. Spins are parallel out to 7.39 Å, and opposed in all of the Sc3–Sc3 pairs at 8.20 Å and in all at 8.85 Å. The spins form alternating (100) layers, 7.1 Å apart. DFT often gives a metal weak moments that the real one lacks, so this one's may not be real.", "This is the lowest state found from 14 collinear starts. The list's distances and energies, per magnetic atom, are from rougher runs with fewer k-points, on the structure relaxed from parallel spins. With the full k-points, and relaxed only where that promised a gain, this state lies 1.4 meV per magnetic atom below parallel spins. Relaxing this order promised next to no gain, so its structure is the one to which the parallel start relaxed. The atoms that count as magnetic here are 3/11 of the Sc."]}}